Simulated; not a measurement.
{"formula": "CdGa2TeSe3", "space_group": "P1", "property": "effective masses", "method": {"name": "r²SCAN+rVV10 without spin–orbit coupling or phonons, as the bare bands' conductivity masses, averaged over each edge's carriers at 300 K", "program": "The DFT code and BoltzTraP2 26.3.1", "known_error": "In our tests against HSE06 with spin–orbit coupling, r²SCAN's mean masses were 8% off for the electrons of 12 semiconductors and 13% off for the holes of nine, which were mostly too light."}, "notes": ["A carrier's mass is the harmonic mean over directions.", "The distance to the next band is the least at one k-point, among the states within 0.1 eV of the edge.", "Spin–orbit coupling on its heavy atoms can change the masses markedly.", "The remaining notes are on the crystal's structure and ground state.", "The gap in r²SCAN+rVV10 is typically 20 to 30% too narrow, by our tests.", "With spin–orbit coupling a gap in r²SCAN+rVV10 is usually too narrow, so it needn't be nearer the real one than the gap without."], "structure": {"cell": {"a": 5.832, "b": 5.925, "c": 6.81, "alpha": 114.19, "beta": 114.53, "gamma": 91.21}, "sites": [["Cd", "1a", 0, 0, 0], ["Ga", "1a", 0.5186, 0.4868, 1.0027], ["Ga", "1a", 0.7751, 0.2605, 0.514], ["Te", "1a", 0.4035, 0.8564, 0.2939], ["Se", "1a", 0.1476, 0.1279, 0.7324], ["Se", "1a", 0.6076, 0.593, 0.7304], ["Se", "1a", 0.8932, 0.4056, 0.2765]], "relaxed_in": "r²SCAN+rVV10", "starting_structure": "a calculated one from the Open Quantum Materials Database"}, "values": {"electron_mass_mₑ": 0.17, "electron_masses_by_direction_mₑ": {"at 20° from a": 0.15, "at 19° from b": 0.16, "at 12° from the normal to the ab plane": 0.24}, "electron_density_of_states_mass_mₑ": 0.17, "effective_density_of_conduction_states_at_300_K_per_cm3": 1.7e+18, "conduction_bottom_at": "Γ", "distance_to_the_next_conduction_band_eV": 1.07, "hole_mass_mₑ": 0.62, "hole_masses_by_direction_mₑ": {"at 11° from [11−1]": 0.27, "at 13° from the normal to the ac plane": 1.4, "at 23° from [101]": 3.0}, "hole_density_of_states_mass_mₑ": 1.1, "effective_density_of_valence_states_at_300_K_per_cm3": 2.8e+19, "valence_top_at": "Γ", "distance_to_the_next_valence_band_eV": 0.09}, "ground_state": {"method": "r²SCAN+rVV10", "program": "dft", "energy_above_hull_meV_per_atom": 10, "magnetic_order": "none"}, "run_times": {"this_property": ["r²SCAN+rVV10 single point with band energies, 5 runs (7 atoms, 4×4×4 k-mesh): from 8 s (bands at 272 k-points) to 17 s (bands at 148 k-points) on 16 vCPUs, summing to 56 s.", "BoltzTraP2, band interpolation and Boltzmann transport (7 atoms, 4 bands, 684 irreducible k-points): 11 s on 4 vCPUs (AMD EPYC).", "Together these used 16 vCPU-minutes."]}}